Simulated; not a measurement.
{"formula": "Pd2TiIn", "space_group": "Fm-3m", "property": "relaxed structure and ground state", "method": {"name": "BEEF-vdW", "program": "VASP 6.6.1", "in_general": "The crystal is relaxed with density functional theory in VASP, a plane-wave PAW code, using BEEF-vdW, a nonlocal van der Waals functional that was trained on molecules, solids and surfaces, with spin. DFT starts from a learned potential's guess (PET-MAD or PET-OMat) where that lies near the starting structure, and from the starting structure too where the guess goes far. A few collinear magnetic orders are tried wherever a moment survives, and the relaxation keeps the starting symmetry unless such an order lowers it. All this is at 0 K, for perfectly ordered crystals, without zero-point energy, spin–orbit coupling or a Hubbard U. VASP gives the energies, forces and stresses, and our own optimiser moves the atoms and the cell, with the stress corrected for the finite cutoff."}, "structure": {"cell": {"a": 6.492}, "sites": [["Pd", "8c", 0.25, 0.25, 0.25], ["Ti", "4a", 0, 0, 0], ["In", "4b", 0.5, 0.5, 0.5]], "relaxed_in": "BEEF-vdW", "starting_structure": "a calculated one from the Materials Cloud three-dimensional crystals database, as copied in the data set Massive Atomic Diversity", "before_relaxation": {"space_group": "Fm-3m", "cell": {"a": 6.359}, "sites": [["Pd", "8c", 0.25, 0.25, 0.25], ["Ti", "4a", 0, 0, 0], ["In", "4b", 0.5, 0.5, 0.5]]}}, "values": {"volume_Å3_per_atom": 17.1, "density_g_per_cm3": 9.12, "formation_energy_eV_per_atom": -0.532, "band_gap_eV": 0.0, "magnetic_order": "none"}, "notes_on_the_results": {"notes": ["Relaxed Pd₂TiIn: space group Fm-3m, 4 atoms in the primitive cell, 17.10 Å³ per atom, 9.12 g/cm³", "Neighbours: Pd has 4 Ti at 2.81 Å, 4 In at 2.81 Å and 6 Pd at 3.25 Å. Ti has 8 Pd at 2.81 Å and 6 In at 3.25 Å. In has 8 Pd at 2.81 Å and 6 Ti at 3.25 Å.", "Formation energy: −0.532 eV per atom, from fcc Pd (space group Fm-3m, ferromagnetic in BEEF-vdW, unlike the real metal), hcp Ti (space group P6_3/mmc) and tetragonal In (space group I4/mmm).", "Magnetism: no moments. No lower state came from starting with parallel or opposed spins.", "Band gap (BEEF-vdW): none, so it is a metal. The density of states at the Fermi level, averaged over about 0.1 eV, is 0.97 per eV per atom."]}, "run_times": {"this_calculation": ["VASP, BEEF-vdW single point, 10 runs (light settings): from 25 s (4 atoms, 432 k-points) to 3.6 min (8 atoms, 216 k-points, spin-polarised) on 16 vCPUs, summing to 14 min.", "The learned potential PET-OMat, finite-difference Hessian to precondition DFT's relaxation, 2 runs (4 atoms): 7 s each on 4 vCPUs (Intel Xeon).", "VASP, BEEF-vdW relaxation, 2 runs (4 atoms, 3 steps): 72 s (7×7×7 k-mesh) and 2.8 min (12×12×12 k-mesh) on 16 vCPUs (AMD EPYC).", "VASP, BEEF-vdW single point with band energies (4 atoms, 9×9×9 k-mesh, bands at 72 k-points): 73 s on 16 vCPUs (AMD EPYC).", "Together these used 5.1 vCPU-hours."]}}